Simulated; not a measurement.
{"formula": "Sc3CuIn3Si2", "space_group": "P-62m", "property": "optical response and colour of a metal", "method": {"name": "r²SCAN", "program": "dft", "known_error": "In our tests on 21 metals, its reflectance near 633 nm missed the measured one by 4 percentage points in the median, but by 19 to 28 in copper, TiN and AuAl₂, and in an earlier test by 38 in VN."}, "notes": ["The spectrum is that of independent particles, without local fields or spin–orbit coupling. The free electrons' damping isn't calculated, but taken as 0.1 eV. The transitions between bands are smeared by 0.1 eV, and their lifetimes, which would smooth peaks and dips, are left out.", "A reflectance is a flat surface's at normal incidence, and the colour is that of its mirror reflection in daylight. They and ε are means over polarisations. The film is free-standing and has that mean ε, and the sunlight is AM1.5G. The sphere is far smaller than the wavelength, and a value for a range is a mean over photon energy. The dip is the lowest clear local minimum from 390 to 750 nm, and its place is only rough.", "The lowest plasmon is taken as the first energy at which ε₁ rises through zero with an ε₂ under 2, or under 5 if that zero is sharp. The strongest peak of energy loss can lie far higher. Over 8 eV ε₁ often grazes zero, so the plasmon can be many eV wide, and another zero could have counted. Its energy hasn't been tested against measurement."], "values": {"unscreened_plasma_energy_of_free_electrons_eV": 3.42, "least_unscreened_plasma_energy_over_polarisations_eV": 2.93, "polarisation_of_plasmon_and_onset": "across c", "lowest_plasmon_eV": 14.05, "interband_onset_eV": null, "reflectance_percent": {"450 nm": 51, "550 nm": 51, "633 nm": 55, "650 nm": 55}, "permittivity_at_633_nm": {"ε1": 1.6, "ε2": 24}, "dip_in_reflectance": {"wavelength_nm": 460, "reflectance_percent": 50}, "interband_ε2": {"0.5 eV": 22, "0.75 eV": 23, "1 eV": 27, "1.25 eV": 38, "1.5 eV": 29, "2 eV": 23, "3 eV": 18, "5 eV": 8.3}, "colour_CIELAB": {"L*": 77, "a*": 2, "b*": 1, "C*": 2}, "sunlight_absorbed_by_an_opaque_piece_percent": 45, "daylight_through_a_10_nm_film_percent": 21, "width_of_hyperbolic_range_eV": 0.0, "absorption_of_a_small_sphere_in_water_um2_per_um3": {"400 to 700 nm": 12, "700 to 1350 nm": 4.0}, "mean_interband_ε2_from_800_to_2500_nm": 29}, "structure": {"cell": {"a": 7.065, "c": 3.989}, "sites": [["Sc", "3f", 0.4045, 0, 0], ["Cu", "1a", 0, 0, 0], ["In", "3g", 0.7485, 0, 0.5], ["Si", "2d", "1/3", "2/3", 0.5]], "relaxed_in": "r²SCAN", "starting_structure": "a calculated one from the Alexandria database"}, "ground_state": {"method": "r²SCAN", "program": "dft", "energy_above_hull_meV_per_atom": 138, "magnetic_order": "none"}, "notes_on_the_results": {"notes": ["The free electrons' plasma energy is 3.42 eV (3.6 across c and 2.9 along c). The plasmon is given for light polarised across c, where the crystal conducts best. That polarisation's ε₁ first rises through zero at 0.68 eV, but with an ε₂ of 31 that is too damped to count as a plasmon. The lowest zero that is sharp, or has little loss, is the plasmon at 14.05 eV.", "Up to 8 eV, the mean ε₂ of the transitions between bands has a local peak of 40 at 1.2 eV. For light polarised across c, the ε₂ of the transitions between bands is already over 1 at 0.3 eV, the lowest energy that is looked at, so no onset is given. A clear window, in which it stays under 1 just above the plasmon, is looked for only where the plasmon lies under 5 eV.", "At 633 nm, depending on the polarisation, it reflects 58% across c and 49% along c, a contrast of 9 points.", "The absorption of a small sphere of it in water has no strong, clear peak between 0.5 and 5 eV, but rises to 61 μm² per μm³ by 5 eV. The sphere's plasmon needs ε₁ near −3.5 and a small ε₂.", "From 2.82 eV to 3.34 eV, ε₁ is negative for one polarisation and positive for another, and that is the widest of several such stretches. But to count as hyperbolic it has to be larger in size than ε₂ in both, and no such range is 0.05 eV wide. Within that stretch it comes nearest at 2.96 eV, where ε is −2.6 + 19i across c and 7.3 + 17i along c."]}, "run_times": {"this_property": ["r²SCAN single point with independent-particle optics (9 atoms, 396 k-points, 117 bands, k·p interpolation between the k-points): 39 s on 4 vCPUs (AMD EPYC)."]}}